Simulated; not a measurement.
{"formula": "PaNiBN", "space_group": "P4/nmm", "property": "orbital make-up of the electronic states", "method": {"name": "r²SCAN, with Löwdin's projections of the states", "program": "our DFT code", "known_error": "In our tests on 61 crystals, our DFT code and VASP agreed within 0.05 eV on a centre and 1 point on a share nine times in ten, but another choice of orbitals often changes a share by 10 to 60% of itself, and typically moves a centre by 0.1 eV, or by 0.3 for an early metal's d and 0.7 for a metal's p."}, "notes": ["Our DFT code projects the states on free atoms' orbitals, made orthogonal by Löwdin's method, and our own script averages over energy, so counts and shares are approximate.", "A shell's centre is the mean energy of the middle 80% of its filled states, over all its element's atoms, and its marks are the means around their 10% and 90% points. Its count includes its share of the bonds, so a formally empty shell has one too.", "What a shell has below the lowest energy that is counted, as in the 2s bands of N, O and F, is left out, so its count can be short.", "Energies are from the Fermi level, and states are counted down to −12 eV. A shell may have gaps between its marks, so its centre is a mean and needn't be a level. Weight in a distant band can pull a mark far out, and the centre too.", "In reality the 5f states of Pa are much changed by spin–orbit coupling and by correlation, which are left out, so their figures are only a rough guide.", "Densities of states are of both spins, and are converged to about 5%, except beside narrow peaks and in dips. Those at the Fermi level are averaged over about 0.1 eV, so beside a steep edge they take in its tail.", "The rest of the states lies in shells that aren't named, such as most elements' outer s, or in no orbital, as between the atoms. Most metals' empty p shells aren't projected on, so their neighbours' counts and shares take in part of that weight.", "The d shell of Pa is wide enough to take in part of the neighbours' states, so its weight in the filled states and at the Fermi level can be too high.", "The remaining notes are on the crystal's structure and ground state.", "Few compounds of Pa have been made, so a missing competing phase is likelier than usual.", "DFT can miss strong correlation in the 5f bands of protactinium, so the real states at the Fermi level may be quite different."], "caution": "The crystal's structure or ground state is in some doubt; see the notes after the results.", "values": {"filled_shells": {"Pa 6d": {"electrons_per_atom": 2.5, "centre_eV": -4.0, "lower_mark_eV": -8.0, "upper_mark_eV": -0.7}, "Pa 5f": {"electrons_per_atom": 1.6, "centre_eV": -1.94, "lower_mark_eV": -5.8, "upper_mark_eV": -0.3}, "Ni 3d": {"electrons_per_atom": 8.6, "centre_eV": -2.81, "lower_mark_eV": -4.7, "upper_mark_eV": -1.3}, "B 2p": {"electrons_per_atom": 2.2, "centre_eV": -4.34, "lower_mark_eV": -6.9, "upper_mark_eV": -1.0}, "N 2p": {"electrons_per_atom": 3.7, "centre_eV": -5.35, "lower_mark_eV": -7.8, "upper_mark_eV": -3.0}}, "states_at_the_fermi_level_per_eV_per_atom": 0.32, "mean_states_per_eV_per_atom_in_ranges_from_the_fermi_level": {"−1.5 to 0 eV": 0.52, "−0.3 to 0 eV": 0.32, "0 to 0.3 eV": 0.55, "0 to 1.5 eV": 1.49}, "shares_at_the_fermi_level_percent": {"Pa 5f": 53, "Ni 3d": 19, "Pa 6d": 15, "B 2p": 9, "N 2p": 2, "the rest": 3}, "states_at_the_fermi_level_per_eV_per_atom_of_its_element": {"Pa 6d": 0.19, "Pa 5f": 0.66, "Ni 3d": 0.24, "B 2p": 0.12, "N 2p": 0.024}}, "structure": {"origin_choice": 2, "cell": {"a": 3.539, "c": 7.431}, "sites": [["Pa", "2c", 0.25, 0.25, 0.3189], ["Ni", "2a", 0.75, 0.25, 0], ["B", "2c", 0.25, 0.25, 0.8426], ["N", "2c", 0.25, 0.25, 0.6383]], "relaxed_in": "r²SCAN", "starting_structure": "a calculated one from the Open Quantum Materials Database"}, "ground_state": {"method": "r²SCAN", "program": "our DFT code", "energy_above_hull_meV_per_atom": 1, "magnetic_order": "antiferromagnetic"}, "notes_on_the_results": {"notes": ["Within 1.5 eV of the Fermi level the density of states, per eV and atom and averaged over about 0.1 eV, is highest (2.71) at +1.45 eV. Within 1.5 eV of the Fermi level it is lowest (0.30) at −0.10 eV.", "The remaining notes are on the crystal's structure and ground state.", "DFT often gives a metal weak moments that the real one lacks, so this one's may not be real."]}, "run_times": {"this_property": ["Our DFT code, r²SCAN single point with density of states (16 atoms, 300 k-points, 1,805-point k-mesh for the density of states, spin-polarised): 38 s on 16 vCPUs (AMD EPYC)."]}}